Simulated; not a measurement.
{"formula": "Ba3SrMg8", "space_group": "R3m", "property": "orbital make-up of the electronic states", "method": {"name": "r²SCAN, with Löwdin's projections of the states", "program": "our DFT code", "known_error": "In our tests on 61 crystals, our DFT code and VASP agreed within 0.05 eV on a centre and 1 point on a share nine times in ten, but another choice of orbitals often changes a share by 10 to 60% of itself, and typically moves a centre by 0.1 eV, or by 0.3 for an early metal's d and 0.7 for a metal's p."}, "notes": ["Our DFT code projects the states on free atoms' orbitals, made orthogonal by Löwdin's method, and our own script averages over energy, so counts and shares are approximate.", "A shell's centre is the mean energy of the middle 80% of its filled states, over all its element's atoms, and its marks are the means around their 10% and 90% points. Its count includes its share of the bonds, so a formally empty shell has one too.", "Energies are from the Fermi level, and states are counted down to −17 eV. A shell may have gaps between its marks, so its centre is a mean and needn't be a level. Weight in a distant band can pull a mark far out, and the centre too.", "Densities of states are of both spins, and are converged to about 5%, except beside narrow peaks and in dips. Those at the Fermi level are averaged over about 0.1 eV, so beside a steep edge they take in its tail.", "The empty d shells of Ba and Sr are projected on for the shares, and not for the counts.", "The d shells of Ba and Sr are wide enough to take in part of the neighbours' states, so their weight at the Fermi level can be too high.", "These states are calculated without spin–orbit coupling, which would split Ba 5p."], "caution": "Some of these results are doubtful; see the notes after them.", "structure": {"cell": {"a": 6.577, "c": 32.207}, "sites": [["Ba", "3a", 0, 0, 0], ["Ba", "3a", 0, 0, 0.1251], ["Ba", "3a", 0, 0, 0.5], ["Sr", "3a", 0, 0, 0.6247], ["Mg", "3a", 0, 0, 0.312], ["Mg", "3a", 0, 0, 0.813], ["Mg", "9b", 0.1656, 0.8344, 0.8967], ["Mg", "9b", 0.1681, 0.8319, 0.3948]], "relaxed_in": "r²SCAN", "starting_structure": "a calculated one from the Alexandria database"}, "values": {"filled_shells": {"Ba 5p": {"electrons_per_atom": 6.0, "centre_eV": -14.11, "lower_mark_eV": -14.4, "upper_mark_eV": -13.9}}, "states_at_the_fermi_level_per_eV_per_atom": 1.05, "mean_states_per_eV_per_atom_in_ranges_from_the_fermi_level": {"−1.5 to 0 eV": 0.6, "−0.3 to 0 eV": 0.94, "0 to 0.3 eV": 0.81, "0 to 1.5 eV": 0.76}, "shares_at_the_fermi_level_percent": {"Ba 5d": 42, "Sr 4d": 12, "the rest": 46}, "states_at_the_fermi_level_per_eV_per_atom_of_its_element": {"Ba 5d": 1.77, "Sr 4d": 1.46}}, "ground_state": {"method": "r²SCAN", "program": "our DFT code", "energy_above_hull_meV_per_atom": 13, "magnetic_order": "none"}, "notes_on_the_results": {"notes": ["Within 1.5 eV of the Fermi level the density of states, per eV and atom and averaged over about 0.1 eV, is highest (1.07) at +1.20 eV. It stays above half of that from +0.43 to +1.43 eV. Within 1.5 eV of the Fermi level it is lowest (0.21) at −1.05 eV.", "The rest of the states lies in shells that aren't named, such as most elements' outer s, or in no orbital, as between the atoms. At the Fermi level it is so large that the named shells are a poor description. Most metals' empty p shells aren't projected on, so their neighbours' counts and shares take in part of that weight.", "The remaining notes are on the crystal's structure and ground state.", "Another structure of this formula, one built by analogy with a form of Li₈Ba₃Sr, in space group P3m1, lies 8 meV per atom below the crystal."]}, "run_times": {"this_property": ["Our DFT code, r²SCAN single point with density of states, 2 runs (12 atoms, 7×7×7 k-mesh, 12×12×12 k-mesh for the density of states): 63 to 81 s each on 16 vCPUs (AMD EPYC).", "Of these, the runs added for the analysis of the shells (methods run: r²SCAN) used 22 vCPU-minutes.", "Of these, the runs added for the analysis of the Fermi level (methods run: r²SCAN) used 17 vCPU-minutes.", "A calculation may also rest on runs that weren't added for it."]}}